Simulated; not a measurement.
{"formula": "Hg2BrF", "space_group": "Cm", "property": "band gap", "method": {"name": "HSE06, without phonons or spin–orbit coupling, but for the values that name the coupling", "program": "dft", "known_error": "In our tests on 150 semiconductors to which it gave 1 to 4 eV, HSE06 missed the measured gap by 0.3 eV on average, and was up to about 1 eV too narrow in ionic ones."}, "notes": ["HSE06's band edges were sought on its k-mesh, at points where the ground state's bands lie at or near their edges, and where its own levels pointed to a narrower gap. So a place that symmetry doesn't fix is usually taken from those bands, and is only rough.", "The change that spin–orbit coupling makes to the gap is from HSE06 made self-consistent with it.", "Coordinates of k are in the reciprocal axes of the conventional cell."], "caution": "The crystal's structure or ground state is in some doubt; see the notes after the results.", "values": {"band_gap_eV": 2.57, "gap_type": "indirect", "valence_top_at": "zone-boundary point k = (0, 0, 0.5)", "conduction_bottom_at": "zone-boundary point k = (1, 0, 0)", "least_direct_gap_eV": 3.15, "least_direct_gap_at": "near k = (1.05, 0.07, −0.09)", "band_gap_with_spin_orbit_eV": 2.58, "least_direct_gap_with_spin_orbit_eV": 3.06}, "structure": {"cell": {"a": 11.509, "b": 4.071, "c": 4.58, "beta": 104.28}, "sites": [["Hg", "2a", 0, 0, 0], ["Hg", "2a", 0.229, 0, 0.1576], ["Br", "2a", 0.4481, 0, 0.4784], ["F", "2a", 0.8079, 0, 0.915]], "relaxed_in": "r²SCAN+rVV10", "starting_structure": "a calculated one from the Alexandria database"}, "ground_state": {"method": "r²SCAN+rVV10", "program": "dft", "energy_above_hull_meV_per_atom": 74, "band_gap_eV": 2.01, "band_gap_with_spin_orbit_eV": 2.01, "magnetic_order": "none"}, "notes_on_the_results": {"notes": ["The remaining notes are on the crystal's structure and ground state.", "Another structure of this formula, one from Alexandria in space group Cm too but with its atoms arranged differently, lies 15 meV per atom below the crystal."]}, "run_times": {"this_property": ["HSE06 single point with band energies, 2 runs (4 atoms): 14 s (48 k-points, bands at 2 k-points) and 19 s (100 k-points, bands at 4 k-points) on 16 vCPUs (Intel Xeon).", "HSE06+SOC single point with band energies (4 atoms, 48 k-points, bands at 2 k-points): 56 s on 16 vCPUs (Intel Xeon).", "Together these used 24 vCPU-minutes."]}}